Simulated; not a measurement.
{"formula": "Fe2RhSi", "space_group": "F-43m", "property": "magnetocrystalline anisotropy and orbital moments", "method": {"name": "r²SCAN with spin–orbit coupling, by second variation with a local stand-in for r²SCAN's exchange–correlation kernel in the spins' response", "program": "dft", "known_error": "We haven't tested its orbital moments against measurements."}, "notes": ["Orbital moments are means over a site's atoms, within atomic spheres, in second variation, and positive where parallel to the atom's spin.", "The finest k-mesh has 729 points, with 40 empty bands and a smearing of 0.1 eV.", "An element's sites are numbered as they come in the structure.", "The remaining notes are on the crystal's structure and ground state.", "r²SCAN puts the magnetic metals Cr, Fe and Co too low in energy beside many of their compounds, so one that has been made can seem unstable, most of all where that element is among its competing phases.", "r²SCAN can give a metal moments that are too large, or that the real one lacks, and can choose the wrong order."], "structure": {"cell": {"a": 5.769}, "sites": [["Fe", "4a", 0, 0, 0], ["Fe", "4c", 0.25, 0.25, 0.25], ["Rh", "4b", 0.5, 0.5, 0.5], ["Si", "4d", 0.75, 0.75, 0.75]], "relaxed_in": "r²SCAN", "starting_structure": "a calculated one from the Open Quantum Materials Database"}, "values": {"anisotropy_constant_MJ_per_m3": null, "spin_magnetisation_T": 1.23, "orbital_moments_μB": {"spins along a": {"Fe1": 0.019, "Fe2": 0.041, "Rh": 0.008}}}, "ground_state": {"method": "r²SCAN", "program": "dft", "energy_above_hull_meV_per_atom": 59, "magnetic_order": "ferromagnetic"}, "notes_on_the_results": {"notes": ["Spin–orbit coupling is added to the collinear state by second variation. In r²SCAN the spin moments within atomic spheres are Fe1 1.93, Fe2 3.03, Rh 0.37, Si −0.06 μB.", "The crystal and its order are cubic, so to second order in the coupling no direction is favoured. The fourth-order constant that is left isn't calculated. In a metal it is usually some hundredths of a MJ/m³, but can be much more where an atom has a large orbital moment.", "The remaining notes are on the crystal's structure and ground state.", "The crystal lies 59 meV per atom above another structure of this formula, one from our own calculations in space group P4/nmm."]}, "run_times": {"this_property": ["r²SCAN single point with force-theorem magnetic anisotropy (4 atoms, 9×9×9 k-mesh, spin-polarised): 24 s on 4 vCPUs (AMD EPYC)."]}}